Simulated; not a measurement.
{"formula": "CuInSiSe4", "space_group": "I-4", "property": "second-order optical susceptibility", "method": {"name": "r²SCAN perturbation theory to third order, for the electrons at low frequency with the ions held, on the structure from r²SCAN+rVV10", "program": "The DFT code, with our own scripts for the figures over directions", "known_error": "In our tests on CdTe, ZnGeP₂, GaAs and ZnO, whose gaps in r²SCAN are under 1.5 eV, the largest entries were 1.2, 1.2, 1.35 and 3.2 times those measured with infrared light (ZnO's by Zu et al., arXiv:2304.14532), and a smaller entry was far rougher."}, "notes": ["The response has local fields but no excitons, and keeps r²SCAN's own gap, which is about 1.5 eV on its k-mesh, though a mesh can miss the band edges.", "d is half of χ⁽²⁾, in Voigt's notation with x, y and z along a, b and c. Symmetry, and Kleinman's at low frequency, gives the entries that aren't listed, and all change sign in the inverted crystal.", "A powder's d is Kurtz and Perry's root mean square over orientations, which ignores phase matching. The largest d is a size, without its sign.", "Copper's filled 3d levels lie too high in r²SCAN, which often makes the gap far too narrow, so the electrons' response may be several times too large.", "The remaining notes are on the crystal's structure and ground state.", "r²SCAN+rVV10 puts Cu's and Ag's filled d levels too high, so such a compound's gap is typically 0.6 to 1.1 eV too narrow, and can close."], "values": {"powder_d_pm_per_V": 47.2, "largest_d_with_pump_and_harmonic_polarised_alike_pm_per_V": 64.5, "light_polarised_for_that_d": "at θ = 55° from z and φ = 14° from x", "d_pm_per_V": {"d31": 49.4, "d14": 26.1}, "refractive_indices_for_light_polarised": {"across c": 2.756, "along c": 2.738}, "miller_ratio_pm_per_V": 0.167}, "structure": {"cell": {"a": 5.78, "c": 10.32}, "sites": [["Cu", "2a", 0, 0, 0], ["In", "2b", 0, 0, 0.5], ["Si", "2c", 0, 0.5, 0.25], ["Se", "8g", 0.2279, 0.2422, 0.1402]], "relaxed_in": "r²SCAN+rVV10", "starting_structure": "a calculated one, made by putting other elements into a structure from the Materials Project or the Crystallography Open Database and relaxing it with the learned potential PET-OMat"}, "ground_state": {"method": "r²SCAN+rVV10", "program": "dft", "energy_above_hull_meV_per_atom": 0, "magnetic_order": "none"}, "notes_on_the_results": {"notes": ["Miller's ratio is the powder's d over the cube of the mean linear susceptibility. The run bounds its own numerical error at 0.03 pm/V in an entry of d."]}, "run_times": {"this_property": ["r²SCAN DFPT Raman tensors and χ⁽²⁾ with their ground state (7 atoms, 4×4×4 k-mesh, 7×7×7 k-mesh for the density and further k-points of its own for the field's response): 3.2 min on 16 vCPUs (AMD EPYC)."]}}